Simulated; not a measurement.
{"property": "hyperfine couplings of a paramagnetic defect, as ESR and ENDOR would see them", "host": "Hf₀.₅Zr₀.₅O₂ in hafnia's polar orthorhombic form, with Hf and Zr in alternate (001) planes", "formula": "HfZrO4", "defect": "Mg on a site of Hf next to Sr on a site of Hf", "symbol": "Mg_Hf–Sr_Hf", "charge": -1, "spin_S": "1/2", "method": "Every coupling is calculated by DFT, and not measured, in the plane-wave PAW program VASP 6.6.1 (a patched build), with the tensors as in Szász, Hornos, Marsman and Gali (Phys. Rev. B 88, 075202). Each is under its method's name: the screened hybrid HSE06; DD-PBE0, an unscreened hybrid with a share of 1/ε∞ = 0.205 of exact exchange (with ε∞ from r²SCAN in our DFT code); the meta-GGA r²SCAN; or the GGA PBEsol. With less exact exchange a trapped carrier tends to spread further. The cell has 144 sites, on r²SCAN's lattice from our DFT code, with the Γ point alone, a cutoff of 405 eV and the PAW files Hf_sv, Mg_pv, O, Sr_sv_GW and Zr_sv_GW. The starting structure and the spin came from an earlier search over sites, shapes and spins, in r²SCAN and HSE06 in our DFT code. HSE06 relaxed it at that spin, aiming at forces under 0.05 eV/Å. Each method was then made self-consistent at that one structure and spin, from HSE06's orbitals. The contact term includes VASP's perturbative term for the core's polarisation at O, which VASP finds with a GGA's potential in every method. It leaves out the frozen core's polarisation at Hf, Mg, Sr and Zr. No quadrupole coupling is given for Hf, as the field gradient there depends too much on the PAW file or on spin–orbit coupling. The calculation is scalar-relativistic, with no spin–orbit coupling, and so has no g shift and no orbital term. It has no vibrations either. Nuclear spins, moments and abundances are from EasySpin's table, after Stone (IAEA INDC(NDS)-0658 and 0650).", "lab_check": "For nuclei other than transition-metal guests' own, the method passed its check against 73 measured couplings of 45 centres: HSE06's median error in a coupling's size was 7%, with 65 within 30%. DD-PBE0's was 7%, r²SCAN's 10% and PBEsol's 19%. HSE06's median error in 16 measured quadrupole couplings' sizes was 8%, and 58 of 71 centres had the point group of their source's model. Signs weren't checked, and many of the measured values were read from abstracts or from others' tables. Another 8 measured centres have no finished calculation.", "known_error": "In tests in HSE06 on a few centres, the largest coupling of the atom with the most spin changed by up to 7% in a cell twice as large (5 centres, in SiC, AlN, Si₃N₄ and HfO₂), by up to 3% with a higher cutoff and finer grids (9 centres), and by under 1% when relaxed further (10). In the first two of those tests, weaker couplings changed by up to 11% and 6%. All of those were at the Γ point. For five more centres in smaller cells of InGaZnO₄, In₂O₃ and ZnO, three of them at a mean-value point, the higher cutoff and finer grids changed none by over 4%. In narrower gaps the spin reaches further, and the errors are larger: for Se⁺ in Si, in PBEsol, 512 sites on a mesh changed the nearest Si's coupling by about 20%, and a weaker one by over a factor of two. Each PAW file was tested on a few small radicals or free ions, against all-electron X2C in PySCF in the same functional, with the coupling's operator by our own code. Each isotope below has VASP's error in a for the worst test with s-like spin, and for the worst with pure p or d spin, whose a comes from polarisation alone, where there was such a test. Those errors are percentages of the all-electron HSE06 value, and a positive one lies on the side away from zero. With p or d spin, much of r²SCAN's and PBEsol's difference from HSE06 in a is this error in the core's treatment, so b and the atoms' spins compare the functionals more fairly. The field gradients weren't tested in that way. Quadrupole couplings of B, Zn, Ga, Ge and In may be somewhat off. Searching 61 defects again, with three times the random moves, found a lower state at 7 of their 183 stable charges (4%).", "definitions": "Couplings are for H = S·A·I, with the state's whole spin S, and include the sign of the isotope's magnetic moment. The isotropic part a is the contact term. The axial part b is half of the dipolar principal value of largest size, so an axial tensor has a + 2b along its axis and a − b across it. At g = 2, 28.0 MHz splits a line by 1 mT. Vzz is the electric field gradient's principal value of largest size, and η is |Vxx − Vyy|/|Vzz|. In the methods other than HSE06, b and Vzz are from the principal values whose axes lie nearest to HSE06's. An atom's spin is the net spin, in electrons, of all the space that is nearer to it than to any other atom, so a vacancy's is shared among its neighbours. The parts by angular momentum are those within its PAW sphere, which misses much of a diffuse orbital and can take in some of a neighbour's. Places are in Å from the defect's middle. They and the axes are in the Cartesian frame of the primitive cell below. A small v is a vacancy.", "notes": ["In the search this charge was never the lowest, at any Fermi level in the gap, so it would be seen only out of equilibrium, as after light or irradiation.", "A small a of Zr is rough, and wasn't used in finding the point group. The couplings were calculated with VASP's fine grid doubled. "], "structure_in_HSE06": {"in_words": "One Mg lies 0.44 Å from a 7-fold site of Hf, with 7 O at 1.92 to 2.31 Å. One Sr lies on a 7-fold site of Hf, with 7 O at 2.32 to 2.49 Å. Those two atoms are 3.95 Å apart. Of the host's other atoms, these have drawn together: O–O from 2.72 to 1.33 Å. Of the host's other atoms, these have drawn apart: Hf–O from 2.14 to 3.08 Å.", "atoms_as_element_x_y_z_spin": ["Mg -1.31 -1.47 0.12 0.00", "Sr 1.31 1.47 -0.12 0.01", "O -2.72 -2.21 1.20 0.00", "O -0.02 -2.60 1.17 0.00", "O -0.25 -0.15 -1.01 0.44", "O -1.50 0.29 -1.07 0.45", "O -0.69 -0.11 1.70 0.00", "O -0.13 -2.51 -1.47 0.07", "O -2.89 -2.18 -1.42 0.01", "O -0.18 2.66 1.20 0.00", "O 3.22 0.44 -1.01 0.00", "O 1.97 0.51 1.98 0.00", "O 2.67 3.00 1.20 0.00", "O 2.56 3.05 -1.50 0.00", "O -0.37 2.67 -1.53 0.01"]}, "spin_on_all_atoms_by_element": {"HSE06": {"Hf": 0.0, "Mg": 0.0, "O": 1.0, "Sr": 0.01, "Zr": -0.01}, "DD-PBE0": {"Hf": 0.0, "Mg": 0.0, "O": 1.0, "Sr": 0.01, "Zr": -0.01}, "r²SCAN": {"Hf": 0.0, "Mg": 0.0, "O": 1.01, "Sr": 0.01, "Zr": -0.01}, "PBEsol": {"Hf": 0.0, "Mg": 0.0, "O": 1.0, "Sr": 0.01, "Zr": -0.01}}, "isotopes": {"⁸⁷Sr": {"I": "9/2", "γ/2π_MHz/T": -1.851, "Q_barn": 0.305, "natural_abundance_percent": 7.0, "tests_on_radicals": {"with s-like spin": {"all_electron_a_in_HSE06_MHz": -405, "VASP's_error_percent": {"HSE06": -2, "r²SCAN": 24, "PBEsol": -1}}, "VASP's_error_in_b_in_HSE06_percent": 8}}, "²⁵Mg": {"I": "5/2", "γ/2π_MHz/T": -2.608, "Q_barn": 0.199, "natural_abundance_percent": 10.0, "tests_on_radicals": {"with s-like spin": {"all_electron_a_in_HSE06_MHz": -177, "VASP's_error_percent": {"HSE06": 0, "r²SCAN": -6, "PBEsol": 0}}, "VASP's_error_in_b_in_HSE06_percent": 1}}, "¹⁷O": {"I": "5/2", "γ/2π_MHz/T": -5.774, "Q_barn": -0.0256, "natural_abundance_percent": 0.038, "tests_on_radicals": {"with s-like spin": {"all_electron_a_in_HSE06_MHz": -275, "VASP's_error_percent": {"HSE06": 3, "r²SCAN": 15, "PBEsol": 6}}, "with pure p spin": {"all_electron_a_in_HSE06_MHz": -58.8, "VASP's_error_percent": {"HSE06": 5, "r²SCAN": 69, "PBEsol": 19}}, "VASP's_error_in_b_in_HSE06_percent": 2}}, "⁹¹Zr": {"I": "5/2", "γ/2π_MHz/T": -3.975, "Q_barn": -0.176, "natural_abundance_percent": 11.22, "tests_on_radicals": {"with pure d spin": {"all_electron_a_in_HSE06_MHz": 241, "VASP's_error_percent": {"HSE06": 16, "r²SCAN": 58}}, "with s-like spin": {"all_electron_a_in_HSE06_MHz": -255, "VASP's_error_percent": {"HSE06": -12, "r²SCAN": -9, "PBEsol": -10}}, "VASP's_error_in_b_in_HSE06_percent": 0}}, "¹⁷⁷Hf": {"I": "7/2", "γ/2π_MHz/T": 1.728, "Q_barn": 3.37, "natural_abundance_percent": 18.6, "tests_on_radicals": {"with pure d spin": "none", "with s-like spin": {"all_electron_a_in_HSE06_MHz": 511, "VASP's_error_percent": {"HSE06": 10, "r²SCAN": 10, "PBEsol": 12}}, "VASP's_error_in_b_in_HSE06_percent": -7}}}, "about_the_shells": "No symmetry was imposed on the runs. The approximate point group has those of the crystal's operations that keep the nearby atoms within 0.07 Å (0.2 Å in a flexible network, if its bonds match), and the main spins and their couplings within 15%, in HSE06 or on a mesh if one was run. Spins and tensors are averaged over it, since the supercell and its k-point often have less symmetry than the defect. Where they split like nuclei by more than that, the group found is too low. A shell is the nuclei of one element that lie about as far from the defect's middle and whose principal values match within about 5% of the largest, by symmetry or by chance. Its values are their mean, and its place, neighbours and axis are those of one of them. Only the defect's own atoms, those with the most spin and the most strongly coupled are given, and none that lies nearly as close to the defect's image in the next cell. The values are for one frozen structure, whose spin can be gathered on fewer atoms than ESR finds. A real centre that hops or tunnels between like distortions shows their average, and one on another of the host's sites may differ.", "approximate_point_group": "C1", "shells": [{"nucleus": "⁸⁷Sr", "count": 1, "role": "the defect's own", "place_Å": "1.31 1.47 -0.12", "from_the_nearest_atom_with_the_most_spin_Å": 3.2, "neighbours": "7 O at 2.32 to 2.49 Å", "spin_on_each_atom": {"HSE06": 0.01, "DD-PBE0": 0.01, "r²SCAN": 0.01, "PBEsol": 0.011}, "spin_in_its_sphere_in_HSE06": {"s": 0.005, "p": 0.006, "d": 0.004, "f": 0.001}, "isotropic_a_MHz": {"HSE06": -9.26, "DD-PBE0": -9.28, "r²SCAN": -12.3, "PBEsol": -8.41}, "axial_b_MHz": {"HSE06": -3.43, "DD-PBE0": -3.48, "r²SCAN": -3.63, "PBEsol": -3.7}, "principal_values_in_HSE06_MHz": [-16.1, -5.84, -5.8], "axis_of_b_in_HSE06": "0.68 0.65 0.33", "quadrupole_coupling_eQVzz/h_MHz": {"HSE06": -61.2, "DD-PBE0": -60.9, "r²SCAN": -60.7, "PBEsol": -56.8}, "η_in_HSE06": 0.96}, {"nucleus": "²⁵Mg", "count": 1, "role": "the defect's own", "place_Å": "-1.31 -1.47 0.12", "from_the_nearest_atom_with_the_most_spin_Å": 2.13, "neighbours": "7 O at 1.92 to 2.31 Å", "spin_on_each_atom": {"HSE06": -0.004, "DD-PBE0": -0.004, "r²SCAN": -0.004, "PBEsol": -0.003}, "spin_in_its_sphere_in_HSE06": {"s": -0.001, "p": -0.001}, "isotropic_a_MHz": {"HSE06": 2.22, "DD-PBE0": 2.14, "r²SCAN": 2.04, "PBEsol": 1.8}, "axial_b_MHz": {"HSE06": -0.25, "DD-PBE0": -0.25, "r²SCAN": -0.21, "PBEsol": -0.22}, "principal_values_in_HSE06_MHz": [2.51, 2.43, 1.73], "axis_of_b_in_HSE06": "0.26 0.78 -0.57", "quadrupole_coupling_eQVzz/h_MHz": {"HSE06": -9.55, "DD-PBE0": -9.5, "r²SCAN": -9.84, "PBEsol": -9.33}, "η_in_HSE06": 0.78}, {"nucleus": "¹⁷O", "count": 1, "place_Å": "-0.25 -0.15 -1.01", "from_the_nearest_atom_with_the_most_spin_Å": 1.33, "neighbours": "1 O at 1.33 Å, 1 Mg at 2.04 Å, 1 Sr at 2.42 Å and 1 Zr at 2.50 Å", "spin_on_each_atom": {"HSE06": 0.444, "DD-PBE0": 0.437, "r²SCAN": 0.414, "PBEsol": 0.379}, "spin_in_its_sphere_in_HSE06": {"s": 0.008, "p": 0.382}, "isotropic_a_MHz": {"HSE06": -42.0, "DD-PBE0": -37.3, "r²SCAN": -59.9, "PBEsol": -19.7}, "core's_part_of_a_in_HSE06_MHz": 67.0, "axial_b_MHz": {"HSE06": -81.5, "DD-PBE0": -80.1, "r²SCAN": -76.2, "PBEsol": -67.2}, "principal_values_in_HSE06_MHz": [-205, 40.9, 38.1], "axis_of_b_in_HSE06": "0.27 0.84 0.48", "quadrupole_coupling_eQVzz/h_MHz": {"HSE06": -14.6, "DD-PBE0": -14.6, "r²SCAN": -14.9, "PBEsol": -14.4}, "η_in_HSE06": 1.0}, {"nucleus": "¹⁷O", "count": 1, "role": "the one with the most spin in HSE06", "place_Å": "-1.50 0.29 -1.07", "neighbours": "1 O at 1.33 Å, 1 Mg at 2.13 Å and 1 Zr at 2.27 Å", "spin_on_each_atom": {"HSE06": 0.447, "DD-PBE0": 0.44, "r²SCAN": 0.41, "PBEsol": 0.382}, "spin_in_its_sphere_in_HSE06": {"s": 0.008, "p": 0.374}, "isotropic_a_MHz": {"HSE06": -40.2, "DD-PBE0": -35.3, "r²SCAN": -55.2, "PBEsol": -16.4}, "core's_part_of_a_in_HSE06_MHz": 65.8, "axial_b_MHz": {"HSE06": -80.0, "DD-PBE0": -78.4, "r²SCAN": -73.3, "PBEsol": -65.6}, "principal_values_in_HSE06_MHz": [-200, 41.5, 38.0], "axis_of_b_in_HSE06": "0.25 0.83 0.50", "quadrupole_coupling_eQVzz/h_MHz": {"HSE06": -14.8, "DD-PBE0": -14.8, "r²SCAN": -15.2, "PBEsol": -14.6}, "η_in_HSE06": 0.84}, {"nucleus": "¹⁷O", "count": 1, "place_Å": "-0.13 -2.51 -1.47", "from_the_nearest_atom_with_the_most_spin_Å": 3.14, "neighbours": "2 Zr at 2.11 to 2.22 Å, 1 Hf at 2.18 Å, 1 Mg at 2.24 Å and 1 O at 2.40 Å", "spin_on_each_atom": {"HSE06": 0.065, "DD-PBE0": 0.071, "r²SCAN": 0.093, "PBEsol": 0.104}, "spin_in_its_sphere_in_HSE06": {"s": 0.003, "p": 0.058}, "isotropic_a_MHz": {"HSE06": -17.1, "DD-PBE0": -16.9, "r²SCAN": -22.8, "PBEsol": -15.7}, "core's_part_of_a_in_HSE06_MHz": 9.4, "axial_b_MHz": {"HSE06": -11.4, "DD-PBE0": -12.2, "r²SCAN": -15.6, "PBEsol": -16.5}, "principal_values_in_HSE06_MHz": [-39.9, -5.79, -5.64], "axis_of_b_in_HSE06": "-0.11 0.97 0.21", "quadrupole_coupling_eQVzz/h_MHz": {"HSE06": -1.09, "DD-PBE0": -1.15, "r²SCAN": -1.44, "PBEsol": -1.52}, "η_in_HSE06": 0.91}, {"nucleus": "¹⁷O", "count": 1, "place_Å": "-2.89 -2.18 -1.42", "from_the_nearest_atom_with_the_most_spin_Å": 2.85, "neighbours": "1 Hf at 2.09 Å, 2 Zr at 2.10 to 2.20 Å and 1 Mg at 2.31 Å", "spin_on_each_atom": {"HSE06": 0.014, "DD-PBE0": 0.015, "r²SCAN": 0.02, "PBEsol": 0.024}, "spin_in_its_sphere_in_HSE06": {"s": 0.001, "p": 0.012}, "isotropic_a_MHz": {"HSE06": -5.6, "DD-PBE0": -5.75, "r²SCAN": -7.53, "PBEsol": -6.24}, "core's_part_of_a_in_HSE06_MHz": 1.94, "axial_b_MHz": {"HSE06": -2.63, "DD-PBE0": -2.83, "r²SCAN": -3.62, "PBEsol": -4.0}, "principal_values_in_HSE06_MHz": [-10.9, -3.02, -2.94], "axis_of_b_in_HSE06": "0.60 0.80 0.10", "quadrupole_coupling_eQVzz/h_MHz": {"HSE06": -1.04, "DD-PBE0": -1.08, "r²SCAN": -1.24, "PBEsol": -1.22}, "η_in_HSE06": 0.06}, {"nucleus": "⁹¹Zr", "count": 1, "place_Å": "1.04 -1.23 -2.85", "from_the_nearest_atom_with_the_most_spin_Å": 3.46, "neighbours": "7 O at 2.04 to 2.50 Å", "spin_on_each_atom": {"HSE06": -0.002, "DD-PBE0": -0.002, "r²SCAN": -0.003, "PBEsol": -0.002}, "spin_in_its_sphere_in_HSE06": {"s": -0.001, "d": -0.002}, "isotropic_a_MHz": {"HSE06": 4.95, "DD-PBE0": 4.87, "r²SCAN": 5.02, "PBEsol": 4.53}, "axial_b_MHz": {"HSE06": -0.54, "DD-PBE0": -0.55, "r²SCAN": -0.51, "PBEsol": -0.61}, "principal_values_in_HSE06_MHz": [5.72, 5.27, 3.87], "axis_of_b_in_HSE06": "-0.08 0.65 0.76", "quadrupole_coupling_eQVzz/h_MHz": {"HSE06": -67.1, "DD-PBE0": -66.7, "r²SCAN": -64.8, "PBEsol": -62.8}, "η_in_HSE06": 0.25}, {"nucleus": "¹⁷⁷Hf", "count": 1, "place_Å": "-3.89 -3.48 -0.13", "from_the_nearest_atom_with_the_most_spin_Å": 4.56, "neighbours": "7 O at 2.05 to 2.27 Å", "spin_on_each_atom": {"HSE06": 0.0, "DD-PBE0": 0.0, "r²SCAN": 0.0, "PBEsol": 0.001}, "isotropic_a_MHz": {"HSE06": 0.64, "DD-PBE0": 0.74, "r²SCAN": 1.08, "PBEsol": 1.34}, "axial_b_MHz": {"HSE06": 0.2, "DD-PBE0": 0.22, "r²SCAN": 0.32, "PBEsol": 0.42}, "principal_values_in_HSE06_MHz": [1.04, 0.45, 0.43], "axis_of_b_in_HSE06": "-0.41 -0.55 0.73"}], "agreement_between_methods": {"about": "Each is against HSE06. The overlap is 1 − Σ|s − s′|/Σ(|s| + |s′|) over all atoms, and is 1 where their spins are the same. The counts and the mean are over the shells above that have a principal value of 5 MHz or more in HSE06, and the mean is of the changes' sizes, in the principal value whose axis lies nearest to that of HSE06's largest. DD-PBE0 has nearly HSE06's share of exact exchange in this host, so their agreement is little test.", "DD-PBE0": {"overlap_of_the_atoms'_spins": 0.99, "shells_with_the_same_sign_of_a": "6 of 6", "same_strongest_shell": true, "mean_change_in_the_largest_principal_value_percent": 3}, "r²SCAN": {"overlap_of_the_atoms'_spins": 0.93, "shells_with_the_same_sign_of_a": "6 of 6", "same_strongest_shell": true, "mean_change_in_the_largest_principal_value_percent": 16}, "PBEsol": {"overlap_of_the_atoms'_spins": 0.87, "shells_with_the_same_sign_of_a": "6 of 6", "same_strongest_shell": true, "mean_change_in_the_largest_principal_value_percent": 19}}, "host_crystal": {"space_group": "Pc", "primitive_cell_Å": ["0.0000 5.0511 0.0000", "-0.0077 0.0000 5.0781", "5.2654 0.0000 -0.0080"], "supercell_matrix": [[-2, 1, -1], [1, -2, -1], [-1, -2, 1]], "nearest_image_Å": 12.5}, "run_times": ["a rough start in PBEsol or PBEsol+U, an HSE06 relaxation, and the couplings in HSE06 and then in the three other methods, in VASP (144 atoms): 10,052 s on 16 vCPUs (Intel Xeon)."]}